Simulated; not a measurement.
{"material": "amorphous Ni₅₀B₃₅W₁₅", "nominal_atomic_percent": {"B": 35.0, "Ni": 50.0, "W": 15.0}, "how_its_cells_were_made": "The learned potential PET-MAD-S 1.6 cooled 6 melts of about 100 atoms (starting temperature 3500 to 4100 K) at 96 to 110 K/ps, with its pressure corrected to DFT's, to 45% of their starting temperature, and then to 300 K in a few ps. VASP, in r²SCAN at one k-point, without spin, then relaxed each glass's atoms and volume at 0 K. So fast a quench leaves more disorder than a real glass has, and the composition may really crystallise or unmix.", "cell": "Number 3 of 6. One cell's values scatter about the glass's.", "atoms_in_the_cell": {"B": 34, "Ni": 49, "W": 15}, "structure": {"method": "A learned potential's quench, relaxed in r²SCAN by VASP.", "cubic_cell_side_angstrom": 9.893, "positions_angstrom": {"B": [[9.85, 6.95, 5.69], [0.77, 4.21, 9.46], [0.04, 9.75, 6.28], [3.31, 7.86, 5.95], [9.15, 9.56, 3.15], [0.06, 2.96, 8.43], [6.9, 8.16, 4.48], [8.61, 0.37, 9.25], [9.8, 2.9, 5.15], [2.03, 2.55, 1.19], [8.18, 2.3, 1.71], [7.21, 7.65, 8.02], [6.79, 3.87, 8.03], [4.69, 9.5, 2.89], [4.7, 8.93, 6.76], [2.93, 1.94, 4.38], [3.24, 4.75, 6.17], [6.27, 9.11, 7.61], [2.6, 0.55, 9.22], [2.72, 7.85, 4.22], [5.64, 4.14, 1.55], [5.95, 3.04, 4.61], [4.15, 7.24, 0.5], [6.23, 2.23, 8.72], [5.98, 7.02, 0.85], [1.21, 7.34, 9.44], [2.84, 1.46, 7.79], [0.62, 0.14, 4.06], [7.86, 4.66, 6.71], [3.03, 5.07, 7.96], [7.02, 1.6, 4.63], [8.8, 5.75, 2.68], [6.97, 0.64, 8.33], [2.66, 5.26, 2.76]], "Ni": [[1.9, 6.31, 6.08], [0.61, 8.03, 7.57], [8.33, 9.24, 7.45], [7.23, 3.61, 0.33], [3.58, 7.94, 2.46], [6.54, 2.65, 2.67], [8.9, 0.5, 1.36], [8.8, 8.63, 4.92], [4.16, 3.24, 5.29], [3.01, 6.8, 8.79], [7.87, 3.55, 4.99], [2.66, 8.69, 0.22], [7.46, 6.42, 9.46], [8.68, 1.42, 6.04], [7.3, 8.81, 9.67], [2.78, 9.1, 7.48], [9.77, 2.7, 0.54], [5.32, 8.92, 1.04], [5.92, 7.35, 2.96], [4.47, 5.73, 1.85], [1.4, 1.88, 2.99], [6.72, 1.13, 0.62], [5.97, 4.73, 6.19], [4.89, 1.35, 3.94], [7.06, 5.54, 1.75], [2.76, 9.88, 3.82], [4.28, 6.28, 6.91], [2.81, 4.12, 9.82], [6.3, 7.42, 6.28], [6.31, 2.25, 6.53], [9.73, 4.85, 5.88], [8.51, 6.55, 7.13], [9.72, 8.63, 9.84], [8.9, 1.59, 3.65], [1.27, 0.76, 0.73], [8.21, 2.16, 8.45], [1.31, 8.53, 5.33], [5.27, 7.7, 8.69], [9.03, 3.83, 2.79], [3.81, 0.91, 6.1], [8.73, 4.52, 8.51], [6.47, 9.86, 5.68], [0.96, 5.72, 8.21], [4.91, 2.75, 0.33], [5.93, 4.76, 3.68], [1.29, 4.24, 1.82], [1.23, 1.42, 5.48], [4.73, 8.55, 4.68], [2.21, 6.43, 1.18]], "W": [[1.82, 4.02, 4.51], [3.74, 3.3, 2.58], [4.73, 0.53, 8.67], [6.89, 0.0, 3.02], [8.3, 7.84, 2.04], [1.07, 8.66, 2.3], [7.86, 6.12, 4.58], [3.93, 5.98, 4.42], [0.65, 0.88, 8.12], [0.8, 6.38, 3.61], [9.65, 5.97, 0.67], [1.79, 3.34, 7.2], [3.63, 0.93, 1.45], [5.2, 5.23, 9.28], [4.37, 3.19, 7.81]]}}, "density": {"method": "The volume that VASP's r²SCAN gave after the learned potential's quench.", "known_error": "Against 31 measured amorphous metals it was 3% high on average, and its root-mean-square error in a change was 9%.", "g_per_cm3": 10.3}, "resistivity": {"method": "Calculated by the Kubo–Greenwood formula, in r²SCAN without spin, by our plane-wave PAW DFT code, at 500 eV on a shifted 3×3×3 mesh. The formula's delta function is broadened to a half-width of 0.1 eV at 1/e of its height. The conductivity is averaged over the axes. The structure is VASP's relaxed one, with no thermal motion, so the temperature enters only by the Fermi function. Spin–orbit coupling, localisation beyond the cell, and a real sample's impurities, voids and surfaces are left out.", "known_error": "It narrowly missed our bar on 93 measured amorphous metals with under 40% of Mn, Fe and Co. It was about 10% low on average, and the root-mean-square error of the logarithm was 26% (32% among films), against 53% for one constant. By a split made afterwards, the 71 that are based on transition metals give 21% against 28%, with 83% of clearly different pairs in the right order, where our bar is 85%. All ten that measure over 300 µΩ cm came out at 0.4 to 0.7 of that. Only one of the 93 held nitrogen, and none was a boride or phosphide of an early transition metal.", "at_300_k_microohm_cm": 156.0, "at_other_broadenings_microohm_cm": {"0.05 eV": 163.0, "0.2 eV": 156.0, "0.4 eV": 158.0}, "notes_on_the_results": {"cautions": ["Among the checked alloys that were calculated at 100 to 200 µΩ cm, one constant did as well as this method (22%), so a small difference from another such alloy may not be real."]}}, "density_of_states": {"method": "Our sums over the same levels, in r²SCAN without spin, by our plane-wave PAW DFT code, each broadened by exp(−x²/s²) with s = 0.15 eV, and counting both spins.", "known_error": "It wasn't checked against measurements. A measured Sommerfeld coefficient is larger than the bare one, by the electrons' coupling to vibrations and spins.", "at_the_fermi_level_per_ev_and_atom": 0.55}, "run_times": ["r²SCAN ground state and Kubo–Greenwood sums in our DFT code (98 atoms): 105 s on 16 vCPUs (AMD EPYC)."]}